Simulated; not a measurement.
{"formula": "HoRu2SiC", "space_group": "Cmcm", "property": "Mössbauer parameters", "of": {"nucleus": "99Ru"}, "method": {"name": "r²SCAN", "program": "our DFT code", "known_error": "In our tests its isomer shifts missed 11 measured ones by 0.06 mm/s on average, of a range of 1.9."}, "notes": ["The parameters are for atoms at rest. Velocities are for the γ ray of 89.4 keV. The coupling is eQVzz, for the excited level's tabulated quadrupole moment Q of +231 mb (Stone, IAEA, INDC(NDS)-0833, 2021).", "The isomer shift is against Ru metal, from the density at the nucleus by a straight line that is fitted to the measured shifts of 11 sites. Four of those are complex ions, which we calculated in salts of our own choice. We haven't compared this nucleus's calculated couplings with measured ones. Any hyperfine field from the 4f moments of Ho is left out.", "The remaining notes are on the crystal's structure and ground state.", "Ho is calculated as trivalent, with its 4f electrons held in the core, so their moment and levels are left out. Its PAW file is pslibrary's, regenerated with an added f projector that was set by agreement with VASP."], "structure": {"cell": {"a": 3.772, "b": 11.056, "c": 7.097}, "sites": [["Ho", "4c", 0, 0.4524, 0.25], ["Ru", "8f", 0, 0.1637, 0.0565], ["Si", "4c", 0, 0.7309, 0.25], ["C", "4a", 0, 0, 0]], "relaxed_in": "r²SCAN", "starting_structure": "a calculated one from the Materials Project"}, "values": {"sites": {"Ru": {"isomer_shift_mm_per_s": -0.11, "quadrupole_coupling_mm_per_s": -0.65, "Vzz_1e21_V_per_m2": -8.44, "asymmetry": 0.49, "Vzz_axis": "at 78° to its shortest bond (to C)"}}}, "ground_state": {"method": "r²SCAN", "program": "our DFT code", "energy_above_hull_meV_per_atom": 0, "magnetic_order_without_4f_moments": "none"}, "notes_on_the_results": {"notes": ["By Löwdin's projections, Ru's d orbitals hold 7.30 electrons, and dxy + dx²−y² − (dxz + dyz)/2 − dz² is −0.16, with z along the axis of Vzz. These counts move charge from anions to cations, so they compare only between sites with like neighbours, and to about 0.03 electron. A positive imbalance makes Vzz more positive, but uneven p orbitals, which aren't counted, often outweigh it."]}, "run_times": {"this_property": ["Our DFT code, r²SCAN single point with electric field gradients, 2 runs (10 atoms): 14 s (1,344 k-points) and 22 s (2,688 k-points) on 16 vCPUs (AMD EPYC).", "Our DFT code, r²SCAN single point (10 atoms, 600 k-points): 31 s on 4 vCPUs (AMD EPYC).", "Together these used 12 vCPU-minutes."]}}